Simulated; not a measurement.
{"formula": "Y2PdAl6", "space_group": "P-3m1", "property": "optical response and colour of a metal", "method": {"name": "r²SCAN", "program": "dft", "known_error": "In our tests on 21 metals, its reflectance near 633 nm missed the measured one by 4 percentage points in the median, but by 19 to 28 in copper, TiN and AuAl₂, and in an earlier test by 38 in VN."}, "notes": ["The spectrum is that of independent particles, without local fields or spin–orbit coupling. The free electrons' damping isn't calculated, but taken as 0.1 eV. The transitions between bands are smeared by 0.1 eV, and their lifetimes, which would smooth peaks and dips, are left out.", "A reflectance is a flat surface's at normal incidence, and the colour is that of its mirror reflection in daylight. They and ε are means over polarisations. The film is free-standing and has that mean ε, and the sunlight is AM1.5G. The sphere is far smaller than the wavelength, and a value for a range is a mean over photon energy.", "The lowest plasmon is taken as the first energy at which ε₁ rises through zero with an ε₂ under 2, or under 5 if that zero is sharp. The strongest peak of energy loss can lie far higher. Over 8 eV ε₁ often grazes zero, so the plasmon can be many eV wide, and another zero could have counted. Its energy hasn't been tested against measurement."], "values": {"unscreened_plasma_energy_of_free_electrons_eV": 3.98, "least_unscreened_plasma_energy_over_polarisations_eV": 3.76, "polarisation_of_plasmon_and_onset": "none, as they are those of the mean ε", "lowest_plasmon_eV": 15.13, "interband_onset_eV": null, "reflectance_percent": {"450 nm": 56, "550 nm": 56, "633 nm": 56, "650 nm": 57}, "permittivity_at_633_nm": {"ε1": -1.9, "ε2": 21}, "interband_ε2": {"0.5 eV": 71, "0.75 eV": 39, "1 eV": 37, "1.25 eV": 34, "1.5 eV": 32, "2 eV": 21, "3 eV": 15, "5 eV": 7.6}, "plasmonic_quality_−ε1/ε2_at_633_nm": 0.09, "colour_CIELAB": {"L*": 80, "a*": 0, "b*": 0, "C*": 1}, "sunlight_absorbed_by_an_opaque_piece_percent": 39, "daylight_through_a_10_nm_film_percent": 21, "width_of_hyperbolic_range_eV": 0.0, "absorption_of_a_small_sphere_in_water_um2_per_um3": {"400 to 700 nm": 14, "700 to 1350 nm": 4.5}, "mean_interband_ε2_from_800_to_2500_nm": 40}, "structure": {"cell": {"a": 5.787, "c": 5.882}, "sites": [["Y", "2d", "1/3", "2/3", 0.1363], ["Pd", "1a", 0, 0, 0], ["Al", "6i", 0.1724, 0.8276, 0.6779]], "relaxed_in": "r²SCAN", "starting_structure": "a calculated one from the Alexandria database"}, "ground_state": {"method": "r²SCAN", "program": "dft", "energy_above_hull_meV_per_atom": 69, "magnetic_order": "none"}, "notes_on_the_results": {"notes": ["The free electrons' plasma energy is 3.98 eV (4.1 across c and 3.8 along c). With the transitions between bands, the lowest plasmon lies at 15.13 eV, where the mean ε₁ rises through zero and ε₂, with the free electrons' part, is 0.33.", "The mean ε₂ of the transitions between bands is already over 1 at 0.3 eV, the lowest energy that is looked at, so no onset is given. A clear window, in which it stays under 1 just above the plasmon, is looked for only where the plasmon lies under 5 eV.", "At 633 nm, by axis, ε is −4.0 + 22i across c and 2.2 + 19i along c. Depending on the polarisation, it reflects 59% across c and 51% along c, a contrast of 8 points.", "The absorption of a small sphere of it in water has no strong, clear peak between 0.5 and 5 eV, but rises to 65 μm² per μm³ by 5 eV. The sphere's plasmon needs ε₁ near −3.5 and a small ε₂.", "From 2.52 eV to 3.19 eV, ε₁ is negative for one polarisation and positive for another, and that is the widest of several such stretches. But to count as hyperbolic it has to be larger in size than ε₂ in both, and no such range is 0.05 eV wide. Within that stretch it comes nearest at 2.64 eV, where ε is −5.1 + 20i across c and 0.63 + 17i along c."]}, "run_times": {"this_property": ["r²SCAN single point with independent-particle optics (9 atoms, 486 k-points, 95 bands, k·p interpolation between the k-points): 69 s on 4 vCPUs (AMD EPYC)."]}}